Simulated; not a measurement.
{"formula": "MnPS3", "space_group": "C2/m", "property": "relaxed structure and ground state", "method": {"name": "r²SCAN0", "program": "dft", "in_general": "The crystal is relaxed with density functional theory in a plane-wave PAW code, using r²SCAN0, a hybrid of r²SCAN with a quarter of exact exchange, with spin. DFT starts from a learned potential's guess (PET-MAD or PET-OMat) where that lies near the starting structure, and from the starting structure too where the guess goes far. A few collinear magnetic orders are tried wherever a moment survives, and the relaxation keeps the starting symmetry unless such an order lowers it. All this is at 0 K, for perfectly ordered crystals, without zero-point energy, spin–orbit coupling, a Hubbard U or long-range dispersion forces. Here r²SCAN relaxes each crystal first and searches its magnetic orders. r²SCAN0 then relaxes it again on a coarser k-mesh, and its energy is corrected to the usual mesh by the change that r²SCAN shows between the two. In HSE06, where we tested it, that leaves an error of about 2 meV per atom in an insulator, and up to 20 in a metal. Where both functionals give a crystal no moments and a gap of over 0.15 eV, and r²SCAN shows that the coarser mesh displaces its structure, that is corrected in the same way."}, "structure": {"cell": {"a": 6.088, "b": 10.547, "c": 7.065, "beta": 106.39}, "sites": [["Mn", "4g", 0, 0.167, 0], ["P", "4i", 0.4469, 0, 0.8389], ["S", "4i", 0.2582, 0, 0.2389], ["S", "8j", 0.2385, 0.34, 0.2394]], "relaxed_in": "r²SCAN0", "starting_structure": "a calculated one from the Materials Project", "before_relaxation": {"space_group": "C2/m", "cell": {"a": 6.076, "b": 10.515, "c": 7.053, "beta": 106.48}, "sites": [["Mn", "4g", 0, 0.1668, 0], ["P", "4i", 0.4462, 0, 0.8378], ["S", "4i", 0.2564, 0, 0.2391], ["S", "8j", 0.2405, 0.3387, 0.2391]]}}, "values": {"volume_Å3_per_atom": 21.76, "density_g_per_cm3": 2.78, "formation_energy_eV_per_atom": -0.804, "band_gap_eV": 4.25, "least_direct_gap_eV": 4.29, "magnetic_order": "antiferromagnetic", "net_spin_moment_μB_per_formula_unit": 0.0, "largest_atomic_spin_moment_μB": 4.52}, "notes_on_the_results": {"notes": ["Relaxed MnPS₃: space group C2/m, 10 atoms in the primitive cell, 21.76 Å³ per atom, 2.78 g/cm³", "Neighbours: Mn has 6 S at 2.63 Å [MnS₆ octahedron, angles 86 to 96°]. P has 3 S at 2.02 Å and 1 P at 2.18 Å. S1 has 1 P at 2.02 Å and 2 Mn at 2.63 Å. S2 has 1 P at 2.02 Å and 2 Mn at 2.63 Å. The shortest Mn–Mn distance is 3.51 Å.", "The strongest bonds, judged by their lengths, form layers, and the shortest contact between those is S–S at 4.02 Å.", "Formation energy: −0.804 eV per atom, from antiferromagnetic δ-Mn (space group Im-3m, not its usual form), black P (space group Cmce; measured enthalpies usually start from red P or else from white P, which lies higher) and orthorhombic S₈ (space group Fddd).", "Magnetism: antiferromagnetic, with no net moment. Spins are opposed in all of the Mn–Mn pairs at 3.52 Å. The spins form alternating (010) layers, 1.8 to 3.5 Å apart. The moments within atomic spheres, whose radii are about 0.4 of each atom's shortest bond and so grow with it, are Mn ±4.52 μB. r²SCAN searched the magnetic orders from 12 collinear starts, and its best with opposed spins was then relaxed in r²SCAN0, as were parallel spins. In r²SCAN0 it lies 27 meV per Mn below them. In r²SCAN itself, the best order with opposed spins lies 54 meV per Mn below parallel spins.", "r²SCAN had relaxed the crystal to 21.49 Å³ per atom.", "Band gap (r²SCAN0): 4.25 eV, indirect, from a point near k = (0.33, 1, −0.33) to a point near k = (0.66, 0, −0.37). At their nearest, the two edges' k-points lie 0.27 Å⁻¹ apart. The least direct gap is 4.29 eV, at a point near k = (0.33, 1, −0.33). On this structure r²SCAN's gap is 2.12 eV, and its least direct gap is 2.16 eV. Here k is in the reciprocal axes of the conventional cell."]}, "run_times": {"this_calculation": ["r²SCAN single point, 5 runs (10 atoms, spin-polarised): from 9 s (45 k-points) to 21 s (3×3×3 k-mesh) on 4 vCPUs, summing to 65 s.", "r²SCAN single point, 13 runs (spin-polarised): from 5 s (20 atoms, 32 k-points, light settings) to 11 s (10 atoms, 180 k-points) on 16 vCPUs, summing to 85 s.", "r²SCAN relaxation, 4 runs (10 atoms, spin-polarised): from 10 s (180 k-points, 2 steps) to 66 s (80 k-points, 9 steps) on 16 vCPUs, summing to 1.8 min.", "r²SCAN0 single point, 2 runs (10 atoms, 3×3×3 k-mesh, spin-polarised): 17 to 23 s each on 16 vCPUs (AMD EPYC).", "PBEsol+U single point, 2 runs (10 atoms, 18 k-points, spin-polarised): 9 to 10 s each on 4 vCPUs (Intel Xeon).", "r²SCAN0 single point, 2 runs (10 atoms, 3×3×3 k-mesh, spin-polarised): 45 to 52 s each on 16 vCPUs.", "r²SCAN0 relaxation, 2 runs (10 atoms, 3×3×3 k-mesh, spin-polarised): 47 s (7 steps) and 3.7 min (9 steps) on 16 vCPUs.", "r²SCAN single point with band energies, 2 runs (10 atoms, 180 k-points, spin-polarised): 19 s (bands at 99 k-points) and 20 s (bands at 23 k-points) on 16 vCPUs (AMD EPYC).", "r²SCAN0 single point with band energies (10 atoms, 36 k-points, bands at 2 k-points, spin-polarised): 54 s on 16 vCPUs (Intel Xeon).", "Together these used 3.2 vCPU-hours."]}}